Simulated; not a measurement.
{"title": "Selective deposition: Zr(NMe₂)₄ [tetrakis(dimethylamido)zirconium] on a layer of the inhibitor Hacac [acetylacetone (enol)] on bare W(110)", "layer": {"each_molecule_binds_by": "Hacac → C₅H₇O₂* + ½ H₂", "molecules_in_the_full_cell": 4, "molecules_per_nm2": 2.7, "note": "The layer is taken as given here, whether or not it would form and last at a process's temperature."}, "notation": "A star marks what is bound to the surface, and an inhibitor's group is written as its formula in square brackets.", "series": [{"series": "Selective deposition: Zr(NMe₂)₄ [tetrakis(dimethylamido)zirconium] on a layer of Hacac [acetylacetone (enol)] on each surface", "what_changes": "the surface"}, {"series": "Selective deposition: each precursor on a layer of Hacac [acetylacetone (enol)] on bare W(110)", "what_changes": "the precursor"}, {"series": "Selective deposition: Zr(NMe₂)₄ [tetrakis(dimethylamido)zirconium] on a layer of each inhibitor on bare W(110)", "what_changes": "the inhibitor"}], "method": {"slab": "The slab was cut from the bulk crystal, with 4 atomic layers. The lowest 2 are held at the bulk's places. Its pattern was then repeated in a wider cell. Learned potentials proposed the layer's packing. For this record DFT relaxed all but the 42 held atoms of the slab's 140 (W₈₄C₂₀H₂₈O₈), in a periodic cell of 12.94 by 12.94 Å at 118° (1.48 nm²) that is 30 Å high. Those atoms and that height are the full layer's.", "dft": "Plane-wave PAW DFT, with a cutoff of 540 eV (around which the plane waves fade out), a 2×2 mesh of k-points shifted from Γ by 0.5 and 0.5 of a step, Gaussian smearing of 0.2 eV and a dipole correction. Each gas is one molecule in a box, at the same cutoff. Structures were converged on r²SCAN+rVV10's own forces, to 0.05 eV/Å, or at worst 0.1, unless a doubt says otherwise, by our optimiser, in which a learned potential only chooses the next point. Each energy is then a single point with a search for lower electronic states, magnetic ones included. The values in optB88-vdW and rev-vdW-DF2 are such single points on r²SCAN+rVV10's structures, and not those methods' own minima or saddles.", "search": "The structures were proposed by the potential PET-MAD (PET-MAD-S 1.6, learned from r²SCAN without spin), with D3(BJ) added. For binding, the whole precursor was dropped on the layer from up to 32 starts, and the lowest were briefly annealed with the layer. A reaction's own start counts as bound too, unless the potential's way in to it has a hump that would hinder it. A lower start behind such a hump is noted, or listed as a reaction if it binds by over 1.8 eV. Each search's energies count from the lowest, in DFT, of a few forms of the layer alone, among them any lower one that it had itself made. These reactions were searched, unless a note says otherwise: the sort that is fastest on the clean face and up to two others, at the roomiest places that the layer leaves, and the likeliest of a few sorts of attack on the inhibitor. For each, the precursor was lowered into the layer from up to 32 starts, held with its bonds half made, and annealed. The lowest structures were climbed to saddles, or scanned along those bonds. Where the top was low, the precursor was also drawn back out by stages, to look for a higher point on its way in. DFT then converged the best path's top and its products, but didn't follow the path between them. A saddle has a negative curvature in DFT along the reacting bonds, and may have soft unstable motions besides. Where none was reached, the top is a structure that springs held, without the springs' energy, which can lie above or below the true saddle. Where the way in has a top too, the values are for the one whose free energy at 500 K is estimated to be higher, and each rate takes whichever is higher by its own method and temperature. A second learned potential also annealed some of the best structures, and its structure is used where DFT found that clearly lower. A lower pose or path, or another reaction altogether, may exist.", "states": "All of these are r²SCAN+rVV10's, unless a key names another method. An atom's number is its place in the cell, and a bonded neighbour is any atom within about 1.3 times the sum of the covalent radii, which at a saddle can be a mere contact. Energies count from the surface before the step, with any arriving gas far away. Atoms' moments are Hirshfeld's. The dipole is the whole cell's, and is positive where its positive end is on top. The room above a site is the mean distance to the inhibitors' nearest heavy atom from points 1.5, 3 and 4.5 Å above it, each counted up to 6 Å. Positions are those of the precursor and the atoms that hold it, with the vacuum along +z.", "rates": "Rates are by transition-state theory, from each named method's energies on r²SCAN+rVV10's structures, with a value for each temperature. The spread is the range of the methods' logarithms. rev-vdW-DF2 and optB88-vdW are close kin, so their agreement shows little. Gases are ideal, with their translation, rigid rotation, symmetry number and spin. Estimated vibrations come from a rule of ours, which turns a gas's rigid motions into soft vibrations and is fitted to calculated ones, so their prefactors are only typical ones. On 919 calculated states, most of them outside that fit, it misses the free energy's thermal part by 12% on average (about 13-fold in a rate at 280 °C), and by far more with bulky ligands, so it's shifted to match a like calculated state where there is one. For a bulky precursor that is bonded or reacting on an insulator's layer, that shift instead comes from fits of ours to how tightly its structure is held, made on about 4,000 calculated states. With each face left out in turn, they miss those states' thermal part by 5% on average (about threefold in a rate at 250 °C). They're less sure in the most crowded states, and at a top that is no saddle. On a conductor's layer the same fits are used, and are less sure, since they were made on insulators. They're corrected there by half of their mean miss on the clean face, for that precursor or else for others. Every site is taken to cover 0.2 nm², to match the calculated one, to ignore its neighbours and to trap each molecule that strikes it while it's empty. Desorption follows from that by detailed balance. “At once” marks a constant over kT/h, about 10¹³ s⁻¹, where this theory fails and no spread is given. A reaction's rate is how fast an unreacted site is converted for good, if that were its only reaction. A product can fall back until its by-product leaves, or until a further step uses it up, which is assumed to take a second. Only the time that a site spends unreacted is counted, so a rate can exceed that step's. An H atom that splits off an arriving molecule on a metal is assumed not to return. The rate includes the wait for a molecule, so it can't exceed the collisions, and methods that all reach that limit may still differ on the barrier. Tunnelling, other conformers and a weakly bound molecule's free gliding are left out, so the spread isn't the whole error. These are single steps on an ideal face, and not rates of growth."}, "known_errors": ["This method's transition states missed our check against measurements: r²SCAN+rVV10 put 18 of 19, mostly of small molecules on silicon and metals, lower against the gas than experiments do, and was off by 0.38 eV on average (76% of their mean size, or 3.7 decades in a rate at 250 °C), and rev-vdW-DF2 by 0.30 eV (59%). A second check judged r²SCAN+rVV10's mean errors by pass marks that we fixed beforehand. Its measurements are mostly of small molecules, and its desorptions mostly of weakly bound ones, near 200 K. The 55 free-energy barriers to desorption from metals were 22% off, mostly too high, which passes, but is no better than guessing one value for all (rev-vdW-DF2 was 30% off, mostly too low, and misses). Without Au and Ag r²SCAN+rVV10's error is 32%, which would miss. The 31 on bare oxides and graphite were 18% off, which passes (rev-vdW-DF2 was 29% off, and misses). The 20 prefactors of desorption were 1.5 decades off, mostly too high, which only just passes, but is no better than guessing one value for all. The 16 free-energy barriers to a first reaction on metals were 26% off, mostly too low, which misses (rev-vdW-DF2 was 26% off, mostly too low, and misses). The 14 free-energy barriers to a layer's decomposition on metals were 51% off, mostly too high, which misses, and is no better than guessing one value for all (rev-vdW-DF2 was 50% off, and misses). The worst was four times too high, in a perfect layer that left its fragments no free site, and 3 more layers gave no value. The 10 chances that a precursor reacts at a collision were 4.2 decades off, too high in 8, which misses, and is no better than guessing one value for all (rev-vdW-DF2 was 4.0 decades off, too high in 8, and misses). About half of those references are our estimates from the dose that saturates a face, whereas the calculation is for its best site. The 12 chances that H₂ or CH₄ reacts at a collision with a metal were 1.6 decades off, too high in 12, which passes (rev-vdW-DF2 was 1.0 decades off, too high in 10, and passes). The 43 full layers' densities were 27% off, which misses. On metals the outcome was right for 42 of 43 molecules that react on heating, and 18 of 27 that leave whole, which misses. Another 5 of its slowest cases hadn't ended. No rate was checked for a precursor of Mo, Ru or Hf, on a native oxide, or for any precursor on a layer.", "The layer is one packing in a small periodic cell, on an ideal slab, and a missing molecule repeats in every cell. A real layer has a range of gaps, and boundaries and dirt, and can spread aside to make room. A co-reactant can also change it, as by hydrolysing a silane's remaining ligands. So these numbers don't say whether a real film grows. No barrier in a layer has been checked against a measurement.", "Forty cases on layers were searched again, from another seed and with twice the effort. In r²SCAN+rVV10, 76 bound states moved by 0.06 eV on average (5% of the binding), and three were lower by 0.2 to 0.9 eV. 126 reactions' tops moved by 0.15 eV (13% of their mean distance from the gas's level): 12 were lower by 0.2 to 1.3 eV, and 14 higher by 0.2 to 1.0. So the fastest rate at 250 °C moved over a hundredfold on 17 of 75 faces. Both searches share their potentials and their rules for sites, and can miss the same path.", "Outside the rates, energies are electronic ones, extrapolated to no smearing, with no zero-point, thermal or entropy terms and no spin–orbit coupling. They hold for this slab and coverage, and the slab's size wasn't varied for this case.", "These are calculated steps on ideal slabs, and no forecast of whether or where a film grows, even where the methods agree. A rule that we built on such steps called 22 of 50 published cases of selective deposition rightly (44%), where always saying “no selectivity” gets 25."], "on_the_full_layer": {"the_layer_alone": {"room_above_the_roomiest_site_Å": 2.2, "work_function_eV": 3.41, "dipole_e_Å": 1.35}, "binding": {"value": {"quantity": "adsorption energy of the whole precursor, which is negative where it binds", "eV": {"r²SCAN+rVV10": -0.79, "optB88-vdW": -0.94, "rev-vdW-DF2": -0.65}, "agreement": "The slab's 3 methods with dispersion agree on the sign, and span 0.29 eV, or 37% of r²SCAN+rVV10's value."}, "held_by": "no bond or hydrogen bond, going by distances", "shortest_distances_Å": {"its Zr to an inhibitor's H": 3.18}, "height_of_its_Zr_above_the_undisturbed_layer's_highest_heavy_atom_Å": 3.6, "bader_charge_of_the_bound_molecule_e": 0.02}, "reactions": [{"sort": "scission of one of its C–H bonds", "equation": "Zr(NMe₂)₄ → C₈H₂₃N₄Zr* + H*, by C–H scission"}, {"sort": "scission of its Zr–NMe₂ bond", "equation": "Zr(NMe₂)₄ → Zr(NMe₂)₃* + NMe₂*"}, {"sort": "an attack at the O that anchors the inhibitor, with a ligand going to the face's W", "equation": "[C₅H₇O₂]* + Zr(NMe₂)₄ → NMe₂* + [C₅H₇O₂]Zr(NMe₂)₃*"}], "rates": {"celsius": [150, 250, 350], "gas_pressure_Pa": 10, "log10_collisions_with_a_site_per_second": [4.2, 4.1, 4.1], "the_whole_molecule": {"vibrations": "estimated", "entropy_of_adsorption_J_per_mol_K_at_250_C_and_1_bar": -212, "desorption": {"log10_prefactor_per_second_at_250_C": 19.0, "arrhenius_activation_energy_eV_at_250_C": {"r²SCAN+rVV10": 0.67, "optB88-vdW": 0.83}, "log10_rate_constant_per_second": {"r²SCAN+rVV10": [10.9, 12.5, "at once"], "rev-vdW-DF2": [12.6, "at once", "at once"], "optB88-vdW": [9.1, 11.0, 12.3], "spread": [3.5, null, null]}}, "log10_share_of_sites_taken_if_it_did_not_react": {"r²SCAN+rVV10": [-6.7, -8.3, -9.4], "rev-vdW-DF2": [-8.4, -9.7, -10.5], "optB88-vdW": [-4.9, -6.8, -8.2], "spread": [3.5, 2.9, 2.3]}}, "reactions": [{"equation": "Zr(NMe₂)₄ → C₈H₂₃N₄Zr* + H*, by C–H scission"}, {"equation": "Zr(NMe₂)₄ → Zr(NMe₂)₃* + NMe₂*"}, {"equation": "[C₅H₇O₂]* + Zr(NMe₂)₄ → NMe₂* + [C₅H₇O₂]Zr(NMe₂)₃*, where the inhibitor's group is in square brackets", "vibrations": "estimated", "over_its_transition_state_from_the_bound_molecule": {"log10_prefactor_per_second_at_250_C": 7.6, "log10_rate_constant_per_second": {"r²SCAN+rVV10": [-26.9, -20.3, -15.9], "rev-vdW-DF2": [-28.3, -21.4, -16.8], "optB88-vdW": [-27.1, -20.5, -16.0], "spread": [1.4, 1.1, 0.9]}}, "log10_rate_per_site_per_second_if_it_were_the_only_reaction": {"r²SCAN+rVV10": [-33.7, -28.7, -25.3], "rev-vdW-DF2": [-36.6, -31.1, -27.3], "optB88-vdW": [-32.0, -27.3, -24.1], "spread": [4.6, 3.8, 3.2]}}]}}, "on_the_layer_with_one_molecule_missing": {"the_layer_alone": {"room_above_the_roomiest_site_Å": 3.9, "work_function_eV": 3.65, "dipole_e_Å": 1.14}, "binding": {"value": {"quantity": "adsorption energy of the whole precursor, which is negative where it binds", "eV": {"r²SCAN+rVV10": -0.91, "optB88-vdW": -0.82, "rev-vdW-DF2": -0.58}, "agreement": "The slab's 3 methods with dispersion agree on the sign, and span 0.33 eV, or 36% of r²SCAN+rVV10's value."}, "held_by": "bonding of its N to the face's W", "shortest_distances_Å": {"its N to the face's W": 2.38}, "height_of_its_Zr_above_the_undisturbed_layer's_highest_heavy_atom_Å": 1.4, "bader_charge_of_the_bound_molecule_e": -0.01}, "reactions": [{"sort": "scission of one of its C–H bonds", "equation": "Zr(NMe₂)₄ → C₈H₂₃N₄Zr* + H*, by C–H scission", "outcome": "DFT converged a saddle, which in the learned potential leads from the whole precursor to the products. On the way in between the inhibitors, the potential found no hump that lay above both its own top of the reaction and a level 1.1 eV under the gas.", "values": [{"quantity": "energy of the saddle, from the layer and the gas apart", "eV": {"r²SCAN+rVV10": -0.63, "optB88-vdW": -0.48, "rev-vdW-DF2": -0.32}, "agreement": "The slab's 3 methods with dispersion agree on the sign, and span 0.31 eV, or 49% of r²SCAN+rVV10's value."}, {"quantity": "barrier, from the bound precursor to the saddle", "eV": {"r²SCAN+rVV10": 0.28, "optB88-vdW": 0.34, "rev-vdW-DF2": 0.26}, "agreement": "The slab's 3 methods with dispersion span 0.08 eV, or 29% of r²SCAN+rVV10's value."}, {"quantity": "that top less the same reaction's on the clean face, each from its own reactants apart, in its own cell and at its own best site, which needn't be the same one", "eV": {"r²SCAN+rVV10": 3.15, "optB88-vdW": 2.61, "rev-vdW-DF2": 2.89}, "agreement": "The slab's 3 methods with dispersion agree on the sign, and span 0.54 eV, or 17% of r²SCAN+rVV10's value."}, {"quantity": "reaction energy with all the products on the surface, from the layer and the gas apart", "eV": {"r²SCAN+rVV10": -1.76, "optB88-vdW": -1.51, "rev-vdW-DF2": -1.34}, "agreement": "The slab's 3 methods with dispersion agree on the sign, and span 0.42 eV, or 24% of r²SCAN+rVV10's value."}], "states": [{"state": "the reaction's top", "energy_eV": -0.63, "lengths_Å": {"C146–H151": 1.42, "H151–W64": 1.83, "C146–W64": 2.49}, "height_of_its_Zr_above_the_undisturbed_layer's_highest_heavy_atom_Å": 1.2, "bonded_neighbours_Å": {"W64": "H151 1.83, C146 2.49, 10 W at 2.69 to 3.20", "C146": "H150 1.09, H149 1.10, N147 1.46, W64 2.49, Zr127 2.83", "H151": "W64 1.83"}, "bader_charges_e": {"W64": 0.19, "C146": 0.06, "H151": -0.16}, "work_function_eV": 2.93, "dipole_e_Å": 1.74}, {"state": "the products on the surface", "energy_eV": -1.76, "lengths_Å": {"C146–H151": 2.73, "H151–W64": 2.02, "C146–W64": 2.48}, "height_of_its_Zr_above_the_undisturbed_layer's_highest_heavy_atom_Å": 1.1, "bonded_neighbours_Å": {"W64": "H151 2.02, C146 2.48, 10 W at 2.66 to 3.19", "C146": "H150 1.10, H149 1.11, N147 1.48, W65 2.37, W64 2.48, Zr127 2.60", "H151": "W69 1.90, W68 1.96, W64 2.02"}, "bader_charges_e": {"W64": 0.26, "C146": -0.17, "H151": -0.49}, "work_function_eV": 3.03, "dipole_e_Å": 1.66}], "positions_Å": {"the reaction's top": "W64 2.36 3.78 12.68; W65 2.11 6.55 12.81; Zr127 1.64 6.36 17.10; C128 -0.52 5.28 19.15; N129 -0.16 6.19 18.10; C130 -1.14 7.25 18.00; H131 -1.50 4.81 18.96; H132 0.21 4.48 19.27; H133 -0.60 5.80 20.12; H134 -0.93 7.92 17.17; H135 -1.18 7.85 18.92; H136 -2.15 6.85 17.83; C137 2.44 3.68 18.28; N138 2.73 5.10 18.28; C139 3.83 5.42 19.17; H140 3.30 3.08 17.94; H141 2.16 3.32 19.28; H142 1.60 3.45 17.61; H143 4.03 6.49 19.16; H144 4.76 4.90 18.86; H145 3.62 5.11 20.20; C146 2.43 4.60 15.02; N147 2.51 6.06 14.99; C148 3.86 6.47 15.41; H149 1.40 4.24 15.08; H150 3.03 4.16 15.82; H151 3.44 4.19 14.10; H152 4.09 7.49 15.07; H153 4.01 6.44 16.51; H154 4.64 5.79 15.00; C155 1.87 8.66 19.06; N156 2.21 8.21 17.72; C157 2.94 9.23 16.99; H158 1.32 7.88 19.60; H159 2.78 8.90 19.63; H160 1.25 9.57 19.03; H161 2.99 9.02 15.92; H162 2.44 10.20 17.09; H163 3.97 9.35 17.37"}}], "not_searched": ["No further reaction was searched, since in the learned potential the precursor reacts freely with the face itself."], "rates": {"celsius": [150, 250, 350], "gas_pressure_Pa": 10, "log10_collisions_with_a_site_per_second": [4.2, 4.1, 4.1], "the_whole_molecule": {"vibrations": "estimated", "entropy_of_adsorption_J_per_mol_K_at_250_C_and_1_bar": -279, "desorption": {"log10_rate_constant_per_second": {"r²SCAN+rVV10": [11.8, "at once", "at once"], "rev-vdW-DF2": ["at once", "at once", "at once"], "optB88-vdW": ["at once", "at once", "at once"]}}, "log10_share_of_sites_taken_if_it_did_not_react": {"r²SCAN+rVV10": [-7.6, -9.7, -11.1], "rev-vdW-DF2": [-11.6, -12.9, -13.8], "optB88-vdW": [-8.8, -10.7, -11.9], "spread": [4.0, 3.2, 2.7]}}, "reactions": [{"equation": "Zr(NMe₂)₄ → C₈H₂₃N₄Zr* + H*, by C–H scission", "note": "By r²SCAN+rVV10 at 250 °C its H could return within a second, so its rate holds only if that H is carried off.", "vibrations": "estimated", "over_its_transition_state_from_the_bound_molecule": {"log10_prefactor_per_second_at_250_C": 13.0, "arrhenius_activation_energy_eV_at_250_C": {"r²SCAN+rVV10": 0.24, "rev-vdW-DF2": 0.22, "optB88-vdW": 0.29}, "log10_rate_constant_per_second": {"r²SCAN+rVV10": [10.1, 10.7, 11.1], "rev-vdW-DF2": [10.4, 10.9, 11.2], "optB88-vdW": [9.5, 10.2, 10.6], "spread": [0.9, 0.7, 0.6]}}, "log10_reverse_rate_constant_per_second": {"r²SCAN+rVV10": [-1.1, 1.6, 3.4], "rev-vdW-DF2": [0.3, 2.7, 4.3], "optB88-vdW": [0.2, 2.6, 4.3], "spread": [1.4, 1.1, 0.9]}, "log10_chance_that_a_colliding_molecule_reacts_before_it_leaves": {"r²SCAN+rVV10": [-1.7, -3.2, -4.2], "rev-vdW-DF2": [-5.4, -6.2, -6.7], "optB88-vdW": [-3.5, -4.6, -5.4], "spread": [3.7, 3.0, 2.5]}, "log10_rate_per_site_per_second": {"r²SCAN+rVV10": [2.5, 1.0, -0.1], "rev-vdW-DF2": [-1.2, -2.1, -2.6], "optB88-vdW": [0.7, -0.5, -1.3], "spread": [3.7, 3.1, 2.5]}}]}}, "run_times": ["annealing of the layer with the learned potential PET-MAD and D3(BJ), 2 runs (126 to 140 atoms): 385 to 416 s each on 16 vCPUs (AMD EPYC).", "search for the precursor's poses on the layer with the learned potential PET-MAD and D3(BJ), 2 runs (163 to 177 atoms): 616 to 819 s each on 16 vCPUs (Intel Xeon).", "search for the precursor's reaction in the layer with the learned potential PET-MAD and D3(BJ), 4 runs (163 to 177 atoms): 3,087 to 5,141 s each on 16 vCPUs (AMD EPYC, Intel Xeon).", "r²SCAN+rVV10 relaxation of a molecule in the DFT code, with the learned potential PET-MAD choosing the steps (37 atoms): 100 s on 16 vCPUs (Intel Xeon).", "r²SCAN+rVV10 single point of a molecule in the DFT code, with a search for lower electronic states (37 atoms): 50 s on 16 vCPUs (AMD EPYC).", "r²SCAN+rVV10 relaxation, with the learned potential PET-MAD choosing the steps, 15 runs (126 to 177 atoms): 63 to 4,420 s each on 16 vCPUs (AMD EPYC, Intel Xeon).", "anneals by molecular dynamics, and relaxations with a learned potential, and not DFT, 10 runs (163 to 177 atoms): 135 to 259 s each on one shared H100.", "r²SCAN+rVV10 single point, with a search for lower electronic states, 12 runs (126 to 177 atoms): 899 to 5,406 s each on 16 vCPUs (AMD EPYC, Intel Xeon).", "r²SCAN+rVV10 search for a saddle in the DFT code, with the learned potential PET-MAD choosing the steps, 8 runs (163 to 177 atoms): 361 to 3,959 s each on 16 vCPUs (AMD EPYC, Intel Xeon).", "r²SCAN+rVV10 relaxation, with the learned potential PET-MAD choosing the steps (177 atoms): 641 s on 32 vCPUs (Intel Xeon).", "r²SCAN+rVV10 single point, with a search for lower electronic states (177 atoms): 985 s on 32 vCPUs (Intel Xeon).", "rev-vdW-DF2 single point, with a search for lower electronic states, 11 runs (126 to 177 atoms): 488 to 2,051 s each on 16 vCPUs (AMD EPYC, Intel Xeon).", "optB88-vdW single point, with a search for lower electronic states, 11 runs (126 to 177 atoms): 587 to 3,034 s each on 16 vCPUs (AMD EPYC, Intel Xeon).", "rev-vdW-DF2 single point of a molecule in the DFT code, with a search for lower electronic states (37 atoms): 90 s on 16 vCPUs (Intel Xeon).", "optB88-vdW single point of a molecule in the DFT code, with a search for lower electronic states (37 atoms): 89 s on 16 vCPUs (Intel Xeon).", "rev-vdW-DF2 single point, with a search for lower electronic states (177 atoms): 451 s on 32 vCPUs (AMD EPYC).", "optB88-vdW single point, with a search for lower electronic states (177 atoms): 990 s on 32 vCPUs (Intel Xeon)."]}